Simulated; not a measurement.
{"formula": "HfNbSi", "space_group": "P4/nmm", "property": "orbital make-up of the electronic states", "method": {"name": "r²SCAN, with Löwdin's projections of the states", "program": "our DFT code", "known_error": "In our tests on 61 crystals, our DFT code and VASP agreed within 0.05 eV on a centre and 1 point on a share nine times in ten, but another choice of orbitals often changes a share by 10 to 60% of itself, and typically moves a centre by 0.1 eV, or by 0.3 for an early metal's d and 0.7 for a metal's p."}, "notes": ["Our DFT code projects the states on free atoms' orbitals, made orthogonal by Löwdin's method, and our own script averages over energy, so counts and shares are approximate.", "A shell's centre is the mean energy of the middle 80% of its filled states, over all its element's atoms, and its marks are the means around their 10% and 90% points. Its count includes its share of the bonds, so a formally empty shell has one too.", "Energies are from the Fermi level, and states are counted down to −17 eV. A shell may have gaps between its marks, so its centre is a mean and needn't be a level. Weight in a distant band can pull a mark far out, and the centre too.", "Densities of states are of both spins, and are converged to about 5%, except beside narrow peaks and in dips. Those at the Fermi level are averaged over about 0.1 eV, so beside a steep edge they take in its tail.", "The rest of the states lies in shells that aren't named, such as most elements' outer s, or in no orbital, as between the atoms. Most metals' empty p shells aren't projected on, so their neighbours' counts and shares take in part of that weight.", "These states are calculated without spin–orbit coupling, which would split Hf 5d."], "caution": "The crystal's structure or ground state is in some doubt; see the notes after the results.", "structure": {"origin_choice": 2, "cell": {"a": 3.794, "c": 7.388}, "sites": [["Hf", "2c", 0.25, 0.25, 0.3639], ["Nb", "2a", 0.75, 0.25, 0], ["Si", "2c", 0.25, 0.25, 0.7366]], "relaxed_in": "r²SCAN", "starting_structure": "a calculated one, made by putting other elements into a structure from the Materials Project or the Crystallography Open Database and relaxing it with the learned potential PET-OMat"}, "values": {"filled_shells": {"Hf 5d": {"electrons_per_atom": 3.1, "centre_eV": -2.09, "lower_mark_eV": -6.0, "upper_mark_eV": -0.5}, "Nb 4d": {"electrons_per_atom": 4.3, "centre_eV": -2.28, "lower_mark_eV": -5.3, "upper_mark_eV": -0.6}, "Si 3p": {"electrons_per_atom": 3.0, "centre_eV": -3.15, "lower_mark_eV": -5.0, "upper_mark_eV": -1.3}}, "states_at_the_fermi_level_per_eV_per_atom": 0.4, "mean_states_per_eV_per_atom_in_ranges_from_the_fermi_level": {"−1.5 to 0 eV": 0.67, "−0.3 to 0 eV": 0.39, "0 to 0.3 eV": 0.34, "0 to 1.5 eV": 0.46}, "shares_at_the_fermi_level_percent": {"Hf 5d": 44, "Nb 4d": 44, "Si 3p": 8, "the rest": 5}, "states_at_the_fermi_level_per_eV_per_atom_of_its_element": {"Hf 5d": 0.52, "Nb 4d": 0.52, "Si 3p": 0.097}}, "ground_state": {"method": "r²SCAN", "program": "our DFT code", "energy_above_hull_meV_per_atom": 31, "magnetic_order": "none"}, "notes_on_the_results": {"notes": ["Within 1.5 eV of the Fermi level the density of states, per eV and atom and averaged over about 0.1 eV, is highest (0.99) at −0.85 eV. Within 1.5 eV of the Fermi level it is lowest (0.31) at +0.55 eV.", "The remaining notes are on the crystal's structure and ground state.", "The crystal lies 31 meV per atom above another structure of this formula, one from OQMD in space group Pnma."]}, "run_times": {"this_property": ["Our DFT code, r²SCAN single point with density of states (6 atoms, 405 k-points, 2,601-point k-mesh for the density of states): 28 s on 4 vCPUs (Intel Xeon)."]}}